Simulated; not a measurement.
{"formula": "La4Cu3MoO12", "space_group": "P2_1/m", "property": "magnetic ordering temperature, exchange couplings and magnons", "method": {"name": "r²SCAN linear response, with a classical Monte Carlo", "program": "The DFT code and UppASD 6.0.2"}, "notes": ["These values belong to the calculated collinear order, which may well not be the real one, and another order would have others.", "The spins are turned slightly, with all the electrons free to relax, and the energy is mapped on E = −Σ J e·e over pairs of unit vectors, so a positive J favours parallel spins.", "The response leaves out the U with which the crystal was relaxed.", "The model leaves out anisotropy, which can hold a collinear order against a small gain.", "The Curie–Weiss temperature is much rougher than an ordering temperature, and can have the wrong sign where couplings compete.", "A coupling's neighbours are the number of such pairs that an atom of its first site has, on average.", "An element's sites are numbered as they come in the structure.", "The remaining notes are on the crystal's structure and ground state.", "A non-collinear magnetic order, of which none was calculated, may be lower.", "In our tests on ten oxides and oxychlorides of divalent Cu, the gap in r²SCAN with a U missed measured ones by 0.4 eV on average, and was from 1.0 too narrow to 0.4 too wide.", "r²SCAN+U can choose the wrong magnetic order, or give one to a crystal that really has none."], "caution": "Some of these results are doubtful; see the notes after them.", "values": {"neel_temperature_K": null, "mean_field_temperature_K": null, "curie_weiss_temperature_K": -228, "model_keeps_the_order": false, "magnon_bandwidth_meV": null, "mean_spins_with_what_they_induce_μB": {"Cu1": 0.75, "Cu2": 0.87, "Cu3": 0.87}, "chief_couplings": [{"pair": "Cu1–Cu2", "distance_Å": 3.4, "neighbours": 1, "spins": "opposed", "J_meV": -34.4}, {"pair": "Cu2–Cu3", "distance_Å": 3.42, "neighbours": 1, "spins": "parallel", "J_meV": -20.3}, {"pair": "Cu2–Cu3", "distance_Å": 4.51, "neighbours": 1, "spins": "parallel", "J_meV": -0.3}, {"pair": "Cu1–Cu3", "distance_Å": 3.45, "neighbours": 1, "spins": "opposed", "J_meV": -35.6}, {"pair": "Cu2–Cu2", "distance_Å": 6.22, "neighbours": 2, "spins": "opposed", "J_meV": -0.7}, {"pair": "Cu1–Cu1", "distance_Å": 6.88, "neighbours": 2, "spins": "parallel", "J_meV": 0.31}]}, "structure": {"cell": {"a": 6.884, "b": 10.947, "c": 7.93, "beta": 90.06}, "sites": [["La", "4f", 0.2386, 0.0005, 0.1303], ["La", "4f", 0.2501, 0.0009, 0.6201], ["Cu", "2e", 0.4589, 0.25, 0.3693], ["Cu", "2e", 0.8884, 0.25, 0.1589], ["Cu", "2e", 0.8913, 0.25, 0.5902], ["Mo", "2e", 0.419, 0.25, 0.8769], ["O", "2e", 0.287, 0.25, 0.0757], ["O", "2e", 0.2876, 0.25, 0.6786], ["O", "2e", 0.684, 0.25, 0.8747], ["O", "2e", 0.7454, 0.25, 0.3752], ["O", "4f", 0.0832, 0.5843, 0.8731], ["O", "4f", 0.0828, 0.585, 0.377], ["O", "4f", 0.4142, 0.0846, 0.3736], ["O", "4f", 0.4187, 0.0761, 0.8771]], "relaxed_in": "r²SCAN+U (U = 3 eV on Cu and 2.7 eV on Mo)", "starting_structure": "a measured one from the Crystallography Open Database"}, "ground_state": {"method": "r²SCAN+U", "program": "dft", "energy_above_hull_meV_per_atom": 16, "magnetic_order": "antiferromagnetic", "kind_of_order_is_decided_in_this_method": false}, "notes_on_the_results": {"notes": ["In this calculation it is an insulator. The moment on O4 (0.16 μB) counts as induced, and not as a spin. Induced moments are by Hirshfeld's partitioning.", "All of one atom's couplings add up to: Cu1 +71.3, Cu2 +15.6, Cu3 +15.3 meV. In such a sum each counts as positive where it favours this order. The model fades them out between 7 and 14 Å, and each sum is of the faded ones, though the chief couplings are given whole. In the model, parallel spins lie 47 meV per spin above this order, with the structure held.", "Cooled in UppASD, the model ends in a spiral or canted state, 0.43 meV per spin below this order. That gain is 2.5% of the cooled state's energy. In that state the Cu1–Cu2 pairs at 3.40 Å that are opposed in this order have a mean cosine of −0.86, and the Cu2–Cu3 pairs at 3.42 Å that are parallel in this order have a mean cosine of +0.49.", "In a classical Monte Carlo (UppASD) the cooled state orders at 7.1 K, against 161 K in mean field. Since that state isn't the collinear order that was calculated, neither of its temperatures is given as a value. Couplings from small turns may not hold so far from the calculated order, so they suggest only that turning some spins would lower it. Many other orders have almost the same energy, and the order in which the simulated sample began may only be frozen in, so the Monte Carlo's figure is an upper bound.", "The response is on a k-mesh of 60 points, with a smearing of 0.05 eV.", "With the same couplings, quantum spins that all had one S would have mean-field and Curie–Weiss temperatures (S + 1)/S times as large as these classical ones. But the model's moments differ in size, and if the real spins do too, no such factor holds.", "On Cu, r²SCAN's magnons are probably too high, as Sr₂CuO₂Cl₂'s are by nearly half.", "The remaining notes are on the crystal's structure and ground state.", "The crystal's relaxation began in space group Pm with 40 atoms in the primitive cell, and ended within 0.03 Å of the higher symmetry of space group P2_1/m.", "The magnetic order is undecided, since the lowest states are too close to rank with confidence."]}, "run_times": {"this_property": ["r²SCAN single point (40 atoms, 24 k-points, spin-polarised, light settings): 63 s on 16 vCPUs (AMD EPYC).", "r²SCAN single point with exchange couplings (40 atoms, 60 k-points, spin-polarised): 13 min on 16 vCPUs (Intel Xeon).", "UppASD, classical Heisenberg Monte Carlo temperature scan with the model's ground state (6 spins and 356 couplings per cell, supercells of some thousands of spins): 2.5 min on 2 vCPUs (AMD EPYC).", "Together these used 4.0 vCPU-hours."]}}